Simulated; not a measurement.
{"fragment": "Al(C2H5)2Cl", "formula": "AlC4H10Cl", "face": "RuAl(100)", "about": "Part of a network of reactions for the thermal atomic layer deposition of RuAl on itself. The slab was cut from the crystal at rev-vdW-DF2's lattice (a = 2.993 Å), and is 8.8 Å thick, with its lowest 57% of atoms held and Al outermost. In rev-vdW-DF2 it had the lowest surface energy of 8 endings of 5 low-index faces that aren't polar, each in its smallest cell, at chemical potentials midway between those of the film's equilibria with its two neighbouring solids. In rev-vdW-DF2's tests of this slab with Cl, CO and an adatom, a finer k-mesh than the energies' moved an energy of adsorption by up to 0.02 eV (0.9%), a wider cell (where the site was the same) by 0.02 eV (0.9%), and more held layers by 0.02 eV (1.2%), where the percentages are of those energies' mean size.", "method": "Plane-wave PAW DFT. rev-vdW-DF2 made the structures and vibrations, from starts that learned potentials proposed, and r²SCAN+rVV10, optB88-vdW and RPBE are single points on those structures. optB88-vdW is close kin to rev-vdW-DF2, so their agreement shows little, and RPBE has no dispersion, so it binds large fragments too weakly. A star marks what is adsorbed. Each fragment is alone in its cell on a clean face, where a film that grows is crowded and rough. Energies are electronic, with no zero-point energy unless they say so. The slab is Al48Ru36, with its lowest 48 atoms held, in a cell of 1.07 nm² by 27.5 Å, with a dipole correction. Its k-mesh is 2×2 shifted for structures and 3×3 for energies, which are extrapolated from a Gaussian smearing of 0.2 eV. Each energy had a search for lower electronic states. rev-vdW-DF2's also tested for a magnet, and the other methods have spin only where it found one. Free molecules and solids were relaxed in rev-vdW-DF2 too, in cells and meshes of their own, and each method has one cutoff for them and the slab. Atoms count as bonded within 1.22 times the sum of their covalent radii plus 0.1 Å, and hollows of different stacking aren't told apart. Wavenumbers are with the slab held still, so by the reduced mass the stretch of a bond to one of its atoms is too low, by up to about half where that atom is much the lighter.", "search": "The learned potential PET-MAD relaxed 112 starts, which were made by docking it at random sites. It then tried 96 changes to the lowest. Another learned potential relaxed 144 more starts. DFT relaxed 4 of the proposed structures.", "known_errors": ["Against 9 binding energies of H, O and small molecules on Ru, Rh and Ir, derived from measurements, the mean absolute error was 0.33 eV (29% of the mean size) in rev-vdW-DF2, 0.49 (43%) in r²SCAN+rVV10, 0.33 (29%) in optB88-vdW and 0.29 (25%) in RPBE. In rev-vdW-DF2, all of them were too strong. RPBE's error is mostly that of NH₃ and two alkanes, which it binds too weakly or not at all. In rev-vdW-DF2, 7 differences between them of over 0.2 eV (0.61 on average) were 25% off, and 100% had the right sign. So rev-vdW-DF2 missed our pass mark (0.2 eV and 25%, with differences under 50% off and 85% right in sign). Trends between faces are barely tested. No measured case had a halogen, a precursor or a large ligand, or was on Mo or a compound.", "In all 26 whole reactions that were checked against tabulated enthalpies (of metal halides, carbonyls and RuO₄), all four methods put the way from the gaseous precursor to the film too far uphill, by a mean 1.6 to 1.9 eV a molecule (47% to 57% of the mean size). Their spread doesn't show this error, and how it's shared among the steps is unknown.", "A random 75 early fragments were searched again, about three times as hard and from another seed. In rev-vdW-DF2 that found a state over 0.1 eV lower (3% of a mean formation energy) in 6 of them, by at most 0.8 eV. The larger ones among them had had about 50 to 65 starts on PET-MAD, where later ones have 112."], "first_starts_that_became_something_else_on_PET-MAD": {"Al(C2H5)Cl* + C2H5*": 1}, "adsorption_energy_eV": {"reaction": "Al(C2H5)2Cl(g) → Al(C2H5)2Cl*", "rev-vdW-DF2": -1.95, "r²SCAN+rVV10": -2.12, "optB88-vdW": -1.99, "RPBE": -0.76, "range": "1.36 eV, 80% of their mean size (0.17 eV without RPBE)", "signs": "agree"}, "formation_energy_eV": {"reaction": "Al(solid) + 4 CH4(g) + HCl(g) → Al(C2H5)2Cl* + 3.5 H2(g)", "rev-vdW-DF2": -0.22, "r²SCAN+rVV10": -0.1, "optB88-vdW": -0.49, "RPBE": 1.38, "range": "1.87 eV, 342% of their mean size (0.39 eV without RPBE)", "signs": "differ, but only by RPBE's"}, "desorption": {"about": "Whole, by detailed balance with an ideal gas, assuming that every collision sticks with no barrier, on 15 sites a nm². It may react sooner. The adsorbate's atoms vibrate harmonically on a rigid slab, with imaginary modes and those under 50 cm⁻¹ raised to that, which understates the entropy of what is loosely bound.", "°C": [200, 300, 400], "rev-vdW-DF2_zero_point_change_on_adsorbing_eV": -0.0, "free_energy_of_adsorption_at_10_Pa_eV": {"rev-vdW-DF2": [-0.51, -0.22, 0.07], "r²SCAN+rVV10": [-0.68, -0.38, -0.09], "optB88-vdW": [-0.55, -0.25, 0.04], "RPBE": [0.68, 0.98, 1.27]}, "log10_rate_constant_per_s": {"rev-vdW-DF2": [-1.6, 1.9, 4.3], "r²SCAN+rVV10": [-3.3, 0.5, 3.1], "optB88-vdW": [-1.9, 1.6, 4.1], "RPBE": [11.1, 12.4, 13.3], "range": [14.4, 11.9, 10.2], "range_without_RPBE": [1.7, 1.4, 1.2]}}, "in_rev-vdW-DF2": {"bonded": "Al to 4 Al and 1 Ru; C to 1 Al; Cl to 1 Al", "bonds_to_the_slab_Å": {"Al1–Al(s)": [2.57, 2.83, 2.86, 3.06], "Al1–Ru(s)": [2.58], "C9–Al(s)": [2.25], "Cl16–Al(s)": [2.4]}, "own_bonds_Å": {"Al1–C2": 2.0, "C2–C5": 1.53, "Al1–C9": 2.18, "C9–C12": 1.53, "Al1–Cl16": 2.36}, "bader_charge_e": -0.43, "bader_charges_e": {"Al1": 2.06, "C2": -0.64, "C5": 0.02, "C9": -0.81, "C12": 0.03, "Cl16": -0.89}, "work_function_eV": {"clean": 3.36, "with_it": 3.52}, "d_band_centre_of_the_bonded_atoms_when_clean_eV": -1.24, "largest_move_of_a_slab_atom_Å": 0.47, "wavenumbers_cm-1": "48 80 83 92 106 128 133 155 174 178 191 216 264 272 277 340 392 475 569 598 878 891 929 947 980 987 1166 1169 1190 1205 1351 1356 1373 1385 1411 1428 1437 1449 2863 2877 2880 2892 2908 2926 2941 2948 2985 2987", "poses_and_their_eV_above_it_on_the_structures_mesh": [["Al to 4 Al and 1 Ru; C to 1 Al; Cl to 1 Al", 0.0], ["Al to 4 Al and 1 Ru; C to 1 Al; Cl to 1 Al", 0.02]], "structure_Å": "Al1 0.00 0.00 1.77; C2 1.29 -0.65 3.15; H3 1.06 -0.11 4.10; H4 2.33 -0.36 2.90; C5 1.23 -2.16 3.39; H6 1.95 -2.50 4.16; H7 1.49 -2.73 2.47; H8 0.23 -2.49 3.70; C9 -0.35 2.04 2.46; H10 -1.17 2.77 2.26; H11 -0.83 1.44 3.26; C12 0.86 2.78 3.04; H13 0.69 3.11 4.08; H14 1.77 2.16 3.03; H15 1.10 3.68 2.45; Cl16 -2.07 -0.83 2.56; Ru(s) 0.02 -0.25 -0.79; Al(s) -2.20 -0.73 0.16; Al(s) 0.46 -2.47 0.02; Al(s) 2.26 0.17 0.02; Al(s) -0.42 1.99 0.21"}, "run_times": ["a search for a fragment's poses with the learned potential PET-MAD (100 atoms): 517 s on 16 vCPUs (Intel Xeon).", "relaxations with a learned potential, and not DFT (100 atoms): 47 s on one shared H100.", "rev-vdW-DF2 relaxation of a slab, 5 runs (84 to 100 atoms): 28 to 328 s each on 16 vCPUs (AMD EPYC, Intel Xeon).", "rev-vdW-DF2 single point on a slab, with a search for lower electronic states, 3 runs (84 to 100 atoms): 16 to 515 s each on 16 vCPUs (AMD EPYC).", "r²SCAN+rVV10 single point on a slab, with a search for lower electronic states, 2 runs (84 to 100 atoms): 105 to 207 s each on 16 vCPUs (AMD EPYC, Intel Xeon).", "optB88-vdW single point on a slab, with a search for lower electronic states, 2 runs (84 to 100 atoms): 30 to 123 s each on 16 vCPUs (AMD EPYC).", "RPBE single point on a slab, with a search for lower electronic states, 2 runs (84 to 100 atoms): 25 to 78 s each on 16 vCPUs (AMD EPYC, Intel Xeon).", "rev-vdW-DF2 force constants of an adsorbate by finite differences in the DFT code, 3 runs (100 atoms): 554 to 927 s each on 16 vCPUs (AMD EPYC, Intel Xeon)."]}